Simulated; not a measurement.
{"formula": "K3H2Br", "space_group": "P-3m1", "property": "orbital make-up of the electronic states", "method": {"name": "r²SCAN+rVV10, with Löwdin's projections of the states", "program": "our DFT code", "known_error": "In our tests on 61 crystals, our DFT code and VASP agreed within 0.05 eV on a centre and 1 point on a share nine times in ten, but another choice of orbitals often changes a share by 10 to 60% of itself, and typically moves a centre by 0.1 eV, or by 0.3 for an early metal's d and 0.7 for a metal's p."}, "notes": ["Our DFT code projects the states on free atoms' orbitals, made orthogonal by Löwdin's method, and our own script averages over energy, so counts and shares are approximate.", "A shell's centre is the mean energy of the middle 80% of its filled states, over all its element's atoms, and its marks are the means around their 10% and 90% points. Its count includes its share of the bonds, so a formally empty shell has one too.", "Energies are from the valence-band top, and states are counted down to −12 eV, or −17 for K 3p and Br 4p. A shell may have gaps between its marks, so its centre is a mean and needn't be a level. Weight in a distant band can pull a mark far out, and the centre too.", "The shares of the highest filled and the lowest empty state are means over any states that are degenerate with them. Those within 0.3 eV can differ, since a flatter band nearby can outweigh that state.", "These states are calculated without spin–orbit coupling, which would split Br 4p.", "The remaining notes are on the crystal's structure and ground state.", "The gap in r²SCAN+rVV10 is typically 20 to 30% too narrow, by our tests."], "caution": "Some of these results are doubtful; see the notes after them.", "values": {"filled_shells": {"K 3p": {"electrons_per_atom": 6.0, "centre_eV": -12.73, "lower_mark_eV": -12.9, "upper_mark_eV": -12.6}, "H 1s": {"electrons_per_atom": 1.6, "centre_eV": -0.15, "lower_mark_eV": -0.7, "upper_mark_eV": 0.0}, "Br 4p": {"electrons_per_atom": 5.8, "centre_eV": -1.72, "lower_mark_eV": -2.2, "upper_mark_eV": -1.1}}, "shares_within_0.3_eV_of_the_valence_band_top_percent": {"H 1s": 86, "Br 4p": 2, "the rest": 13}, "shares_within_0.3_eV_of_the_conduction_band_bottom_percent": {"H 1s": 2, "Br 4p": 1, "the rest": 98}, "shares_of_the_highest_filled_state_percent": {"H 1s": 95, "the rest": 5}, "shares_of_the_lowest_empty_state_percent": {"the rest": 100}}, "structure": {"cell": {"a": 4.216, "c": 10.39}, "sites": [["K", "1a", 0, 0, 0], ["K", "2d", "1/3", "2/3", 0.3006], ["H", "2d", "1/3", "2/3", 0.8499], ["Br", "1b", 0, 0, 0.5]], "relaxed_in": "r²SCAN+rVV10", "starting_structure": "a calculated one from the Open Quantum Materials Database"}, "ground_state": {"method": "r²SCAN+rVV10", "program": "our DFT code", "energy_above_hull_meV_per_atom": 26, "magnetic_order": "none"}, "notes_on_the_results": {"notes": ["The highest energy at which K 3p holds most of the states is −12.41 eV, and the next band begins 10.05 eV above that.", "The rest of the states lies in shells that aren't named, such as most elements' outer s, or in no orbital, as between the atoms. At the conduction-band bottom it is so large that the named shells are a poor description. Most metals' empty p shells aren't projected on, so their neighbours' counts and shares take in part of that weight."]}, "run_times": {"this_property": ["Our DFT code, r²SCAN+rVV10 single point with density of states (6 atoms, 147 k-points, 1,350-point k-mesh for the density of states): 9 s on 16 vCPUs (Intel Xeon)."]}}